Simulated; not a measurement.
{"step": "Ir(acac)(CO)2* → Ir(acac)(CO)* + CO*", "covered_by": "CH3*, 10 in the cell, or 6.2 a nm²", "abbreviations": {"acac": "acetylacetonate, C5H7O2"}, "face": "Ir(111)", "about": "Part of a network of reactions for the thermal atomic layer deposition of Ir on itself. The slab was cut from the crystal at rev-vdW-DF2's lattice (a = 3.859 Å), and is 11.1 Å thick, with its lowest 67% of atoms held. In rev-vdW-DF2's tests of this slab with Cl, CO and an adatom, a finer k-mesh than the energies' moved an energy of adsorption by up to 0.02 eV (1.0%), a wider cell (where the site was the same) by 0.05 eV (2.3%), and more held layers by 0.06 eV (2.9%), where the percentages are of those energies' mean size.", "method": "Plane-wave PAW DFT in our DFT code. rev-vdW-DF2 made the structures and vibrations, from starts that learned potentials proposed, and r²SCAN+rVV10, optB88-vdW and RPBE are single points on those structures. optB88-vdW is close kin to rev-vdW-DF2, so their agreement shows little. RPBE has no dispersion, so it binds large fragments too weakly, to the slab and to each other. A star marks what is adsorbed. Energies are electronic, with no zero-point energy unless they say so. PET-MAD ran with D3 dispersion. The slab is Ir150, with its lowest 100 atoms held, in a cell of 1.61 nm² by 30 Å, with a dipole correction. Its k-mesh is 2×2 shifted for structures and 3×3 shifted for energies, which are extrapolated from a Gaussian smearing of 0.2 eV. Each energy had a search for lower electronic states. rev-vdW-DF2's also tested for a magnet, and the other methods have spin only where it found one. In a bond or a structure the slab's atoms are marked (s) and the layer's (l), and z is from the slab's highest atom under the layer alone. Atoms count as bonded within 1.22 times the sum of their covalent radii plus 0.1 Å, and hollows of different stacking aren't told apart. Wavenumbers are with the slab held still, so by the reduced mass the stretch of a bond to one of its atoms is too low, by up to about half where that atom is much the lighter. The layer is held still too, so the stretch of a heavy atom's bond to one of its light atoms can be several times too low. The layer's copies are spectators, and whatever the equation names is added to them. Every structure has that same count, which stay whole on the slab but are arranged anew, and its energy is taken against the layer alone, as its own search arranged it, which needn't be the lowest way. What is added can squeeze the spectators into the rest of a small cell, which can cost more than on a wide face at this coverage. Only a metal atom that is added, bare or in a complex, may bond to spectators, and not if one of its ligands is their like. Any other bond to one counts as another species, and so as another step. Whether such a layer would form, or last at a process's temperature, isn't tested here. Each reactant and product is at its lowest found, in a cell of its own with the whole layer. But Ir(acac)(CO)2* was sought by landing the free molecule, so a lower form may lie behind a barrier. A path may pass through such a form, and the values still count from the given one.", "the_layer_alone_in_rev-vdW-DF2": {"copies_by_their_bonds": {"C to 1 Ir": 10}}, "search": "The learned potential PET-MAD began 18 scans and 40 guesses with the bonds half made, tried tops in 80 further arrangements of the spectators, and refined the lowest. DFT tried 3 of its lowest paths, and a lower one may exist. Moves between sites, of the spectators too, are taken to be faster than the step.", "known_errors": ["Against 15 barriers of small molecules on Ru, Rh, Ir and NiAl, derived from measurements (three are those of functionals that match molecular beams, one of them RPBE), the mean absolute error was 0.41 eV (46% of the mean size) in rev-vdW-DF2, 0.50 (55%) in r²SCAN+rVV10, 0.35 (39%) in optB88-vdW and 0.16 (18%) in RPBE. On average rev-vdW-DF2 put the 7 from the gas 0.56 eV (77%) too low, the 5 splittings on the surface 0.29 eV (31%) too low and the 3 recombinations 0.28 eV (22%) too high. In rev-vdW-DF2, 29 differences between them of over 0.2 eV (0.87 on average) were 58% off, and 86% had the right sign. So rev-vdW-DF2 missed our pass mark (0.2 eV and 25%, with differences under 50% off and 85% right in sign). RPBE met it. Trends between faces are barely tested. No measured case had a halogen, a precursor or a large ligand, or was on Mo or a silicide.", "In all 26 whole reactions that were checked against tabulated enthalpies (of metal halides, carbonyls and RuO₄), all four methods put the way from the gaseous precursor to the film too far uphill, by a mean 1.6 to 1.9 eV a molecule (47% to 57% of the mean size). Their spread doesn't show this error, and how it's shared among the steps is unknown.", "That check is of clean faces. Among spectators only two values were checked, water's binding among O on Ru and CO's barrier to burning among O on Rh (with 0.44 of a layer, against the measured 0.5), and the mean absolute error was 0.18 eV (20% of the mean size) in rev-vdW-DF2, 0.33 (37%) in r²SCAN+rVV10, 0.18 (21%) in optB88-vdW and 0.27 (30%) in RPBE. These are too few for a pass.", "A lower arrangement may exist. A fragment that is no step's reactant has seldom had such a start.", "Of 161 random states and tops on covered faces, a search twice as long from another seed found one lower by over 0.1 eV for 29 (18%), by 1.12 eV at most, and only a higher one for 25. It found one for 1 of the 2 that had none.", "In 14 random cases with no spin in the narrower cells, VASP's r²SCAN+rVV10 gave the saddles' heights over their two ends within 0.008 eV of this program's on average (1.0% of their mean size), and 0.04 eV at worst."], "outcome": "The top is a saddle that was converged on DFT's forces, with a negative curvature along its mode. DFT relaxations from its two sides gave the structures before and after it. Those could stop at 0.05 eV/Å, so either may be a shelf and no true minimum.", "top_above_the_reactants_eV": {"covered": {"rev-vdW-DF2": 0.41, "r²SCAN+rVV10": 0.44, "optB88-vdW": 0.38, "RPBE": 0.37, "range": "0.07 eV, 18% of their mean size (0.06 eV without RPBE)"}, "clean": {"rev-vdW-DF2": 0.42, "r²SCAN+rVV10": 0.35, "optB88-vdW": 0.45, "RPBE": 0.79}}, "top_above_the_free_molecule_eV": {"covered": {"rev-vdW-DF2": -1.3, "r²SCAN+rVV10": -1.92, "optB88-vdW": -1.3, "RPBE": 1.5, "range": "3.42 eV, 227% of their mean size (0.62 eV without RPBE)", "signs": "differ, but only by RPBE's"}, "clean": {"rev-vdW-DF2": -2.57, "r²SCAN+rVV10": -3.22, "optB88-vdW": -2.55, "RPBE": -0.18}}, "rise_of_the_top_from_the_clean_face_eV": {"rev-vdW-DF2": 1.27, "r²SCAN+rVV10": 1.3, "optB88-vdW": 1.25, "RPBE": 1.68, "range": "0.43 eV, 31% of their mean size (0.05 eV without RPBE)", "signs": "agree"}, "entrance": {"about": "A rough estimate of what it costs to get through the layer. PET-MAD pressed the molecule through the layer onto the slab and lifted it off in several ways, and DFT relaxed only the highest point of the lowest one or two, with the height of its centre held and springs that keep its bonds from stretching far, which can raise it. A point whose layer then moved by over 0.8 Å is passed over, so the easiest way in may be lower. It lay 2.0 Å from the slab. That is no saddle, it includes any rearranging of the layer, and the factor has no entropy. In rev-vdW-DF2 it takes 3.2 eV/Å to hold it there, so it's on a steep slope, and the top lies elsewhere.", "above_the_free_molecule_eV": {"rev-vdW-DF2": 0.15, "r²SCAN+rVV10": 0.01, "optB88-vdW": -0.18, "RPBE": 2.26, "range": "2.44 eV, 375% of their mean size (0.33 eV without RPBE)", "signs": "differ"}, "°C": [200, 300, 400], "log10_Boltzmann_factor": {"rev-vdW-DF2": [-1.6, -1.3, -1.1], "r²SCAN+rVV10": [-0.1, -0.1, -0.1], "optB88-vdW": [0.0, 0.0, 0.0], "RPBE": [-24.1, -19.9, -16.9], "range": [24.1, 19.9, 16.9], "range_without_RPBE": [1.6, 1.3, 1.1]}}, "rates": {"about": "By transition-state theory, at kT/h over the highest in free energy of the top and the two sides, with no tunnelling, diffusion or count of equivalent paths. Where two fragments meet, a constant is per site, and is to be multiplied by both coverages. The adsorbate's atoms vibrate harmonically on a rigid slab, with imaginary modes and those under 50 cm⁻¹ raised to that, which understates the entropy of what is loosely bound. They leave out the layer's own vibrations and the entropy of its arrangements. The products apart have no energy here, so no rise to them is counted.", "°C": [200, 300, 400], "forward": {"rev-vdW-DF2_zero_point_change_to_the_top_eV": -0.02, "rev-vdW-DF2_prefactor_over_the_top_at_300_°C_per_s": "1.0e+13", "log10_rate_constant_per_s": {"rev-vdW-DF2": [8.9, 9.6, 10.2], "r²SCAN+rVV10": [8.5, 9.3, 9.9], "optB88-vdW": [9.1, 9.8, 10.3], "RPBE": [9.3, 10.0, 10.4], "range": [0.8, 0.7, 0.5], "range_without_RPBE": [0.6, 0.5, 0.4]}}, "from_the_gas": {"about": "Of an ideal gas that is trapped at every collision, and then either leaves or takes this step, on 15 sites a nm². It assumes a free way to where the path begins, which may be a ready hole in the layer, so the real chance may be orders of magnitude lower, as by the entrance's factor.", "collisions_per_site_and_s_at_10_Pa": [4300.0, 3900.0, 3600.0], "log10_chance_per_collision_if_the_way_in_is_free": {"rev-vdW-DF2": [0.0, 0.0, 0.0], "r²SCAN+rVV10": [0.0, 0.0, 0.0], "optB88-vdW": [0.0, 0.0, 0.0], "RPBE": [-23.2, -20.3, -18.2], "range": [23.2, 20.3, 18.2], "range_without_RPBE": [0.0, 0.0, 0.0]}}}, "in_rev-vdW-DF2": {"apart": {"Ir(acac)(CO)2*": "Ir to 3 Ir; C to 1 Ir (×2)"}, "along_the_path": {"before": {"eV_against_the_top_on_the_structures_mesh": -0.39, "parting_Ir1–C16_Å": 2.04, "bonded": "Ir to 3 Ir; C to 1 Ir (×2)"}, "top": {"eV_against_the_top_on_the_structures_mesh": 0.0, "parting_Ir1–C16_Å": 2.62, "bonded": "Ir to 2 Ir; C to 1 Ir (×2)"}, "after": {"eV_against_the_top_on_the_structures_mesh": -0.44, "parting_Ir1–C16_Å": 3.39, "bonded": "Ir to 3 Ir; C to 1 Ir (×2)"}}, "at_the_top": {"bonds_to_the_slab_Å": {"Ir1–Ir(s)": [2.56, 2.67], "C16–Ir(s)": [1.86], "C18–Ir(s)": [1.99]}, "own_bonds_Å": {"C2–C6": 1.5, "Ir1–O7": 2.05, "C6–O7": 1.29, "C6–C8": 1.4, "C8–C10": 1.4, "C10–C11": 1.5, "Ir1–O15": 2.03, "C10–O15": 1.29, "C16–O17": 1.17, "Ir1–C18": 1.97, "C18–O19": 1.19}, "bader_charge_e": -0.24, "bader_charges_e": {"Ir1": 0.67, "C2": 0.02, "C6": 0.72, "O7": -1.05, "C8": -0.03, "C10": 0.73, "C11": 0.02, "O15": -1.06, "C16": 0.91, "O17": -1.1, "C18": 0.8, "O19": -1.1}, "work_function_eV": {"the_layer_alone": 4.96, "with_it": 4.33}, "wavenumbers_cm-1": "73i 52 56 60 83 97 108 112 114 127 143 158 170 206 230 237 258 263 350 414 439 441 470 479 500 523 527 594 643 673 780 931 939 1002 1011 1016 1018 1178 1265 1346 1348 1359 1412 1417 1423 1434 1514 1518 1754 1915 2950 2952 3007 3010 3056 3056 3118", "to_the_nearest_spectators_Å": ["O7–H(l) 2.35", "O19–H(l) 2.49", "H3–H(l) 2.56"], "structure_Å": "Ir1 0.00 0.00 2.11; C2 0.37 2.77 5.44; H3 0.16 3.72 4.92; H4 -0.06 2.81 6.45; H5 1.47 2.67 5.50; C6 -0.19 1.63 4.63; O7 0.43 1.43 3.52; C8 -1.29 0.91 5.09; H9 -1.70 1.18 6.07; C10 -1.95 -0.11 4.39; C11 -3.17 -0.77 4.96; H12 -4.04 -0.53 4.33; H13 -3.37 -0.45 5.99; H14 -3.04 -1.86 4.92; O15 -1.61 -0.54 3.22; C16 0.13 -2.62 2.03; O17 0.11 -2.88 3.16; C18 1.92 -0.41 1.99; O19 2.72 -0.72 2.82; Ir(s) -1.18 -0.18 -0.15; Ir(s) 1.67 -0.15 0.03; Ir(s) 0.19 -2.56 0.17; H(l) 2.46 2.16 2.60; H(l) 4.82 -2.00 2.49; H(l) -0.80 3.99 2.56"}}, "notes": ["In RPBE the reactant lies above the free molecule at this structure, so barriers and rates from that state mean little there."], "run_times": ["a search for a fragment's layers with the learned potential PET-MAD (250 atoms): 11,348 s on 16 vCPUs (AMD EPYC).", "anneals by molecular dynamics, and relaxations with a learned potential, and not DFT (190 atoms): 142 s on one shared H100.", "relaxations with a learned potential, and not DFT (190 atoms): 3 s on one shared H100.", "rev-vdW-DF2 relaxation of a slab in our DFT code, 4 runs (190 atoms): 348 to 913 s each on 16 vCPUs (AMD EPYC, Intel Xeon).", "a run of our DFT code that needed more memory, 2 runs (190 atoms): 370 to 576 s each on 16 vCPUs (AMD EPYC).", "rev-vdW-DF2 single point on a slab in our DFT code, with a search for lower electronic states, 3 runs (190 to 209 atoms): 976 to 1,709 s each on 32 vCPUs (AMD EPYC, Intel Xeon).", "a search for a fragment's poses with the learned potential PET-MAD (169 atoms): 3,458 s on 16 vCPUs (AMD EPYC).", "a search for a step's saddles with the learned potential PET-MAD, 2 runs (169 to 209 atoms): 2,086 to 5,487 s each on 16 vCPUs (AMD EPYC, Intel Xeon).", "a search for a fragment's poses among spectators with the learned potential PET-MAD (209 atoms): 2,350 s on 16 vCPUs (Intel Xeon).", "rev-vdW-DF2 search for a saddle and its ends in our DFT code, with the learned potential PET-MAD choosing the steps (209 atoms): 4,027 s on 16 vCPUs (AMD EPYC).", "r²SCAN+rVV10 single point on a slab in our DFT code, with a search for lower electronic states (190 atoms): 597 s on 16 vCPUs (AMD EPYC).", "optB88-vdW single point on a slab in our DFT code, with a search for lower electronic states (190 atoms): 308 s on 16 vCPUs (Intel Xeon).", "RPBE single point on a slab in our DFT code, with a search for lower electronic states (190 atoms): 218 s on 16 vCPUs (AMD EPYC).", "rev-vdW-DF2 single point on a slab in our DFT code, with a search for lower electronic states (190 atoms): 106 s on 16 vCPUs (Intel Xeon).", "r²SCAN+rVV10 single point on a slab in our DFT code, with a search for lower electronic states (209 atoms): 445 s on 32 vCPUs (AMD EPYC).", "optB88-vdW single point on a slab in our DFT code, with a search for lower electronic states (209 atoms): 160 s on 32 vCPUs (AMD EPYC).", "RPBE single point on a slab in our DFT code, with a search for lower electronic states (209 atoms): 143 s on 32 vCPUs (AMD EPYC).", "rev-vdW-DF2 force constants of an adsorbate by finite differences in our DFT code, 4 runs (209 atoms): 2,436 to 3,489 s each on 16 vCPUs (AMD EPYC, Intel Xeon)."]}